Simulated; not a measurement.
{"formula": "CoNi2Zn", "space_group": "Cmmm", "property": "magnetic ground state among collinear orders", "method": {"name": "r²SCAN", "program": "dft", "known_error": "On metals of V to Ni other than oxides and halides in our tests, it told rightly whether a magnet has a net moment or is an antiferromagnet in 82 of 96, made strong magnets' net moments 14% too large on average, and gave moments to 13 of 22 that have no magnetic order. Its competing phases and elements may have used any of our builds. Put on one zero, their energies agreed within 0.13 meV per atom in nine of ten, but about one magnetic run in fifty ended in another state."}, "notes": ["The moments are spins alone, and a site's is that within a sphere whose radius is about 0.4 of its atom's shortest bond.", "Moments that are too large can reverse the polarisation's sign, as they do in iron.", "r²SCAN puts the magnetic metals Cr, Fe and Co too low in energy beside many of their compounds, so one that has been made can seem unstable, most of all where that element is among its competing phases.", "In our tests r²SCAN made most magnetic metals' net moments too large, a few by over half. A weak moment can be several times too large, and even a large one may not be real."], "caution": "Some of these results are doubtful; see the notes after them.", "values": {"magnetic_order": "ferromagnetic", "kind_of_order_is_decided_in_this_method": true, "net_moment_μB_per_formula_unit": 2.79, "magnetisation_T": 0.73, "site_moments_μB": {"Co": 2.06, "Ni": 0.47}, "spin_polarisation_at_fermi_level_percent": -58, "list_of_orders": [{"order": "parallel spins", "energy_meV_per_magnetic_atom": 0}, {"order": "spins opposed in none of the Co–Co pairs at 2.54 Å and 1/4 at 4.28 Å", "energy_meV_per_magnetic_atom": 40}, {"order": "spins opposed in none of the Co–Co pairs at 2.54 Å and half at 4.28 Å", "energy_meV_per_magnetic_atom": 80}, {"order": "spins opposed in half of the Co–Co pairs at 2.54 Å and none at 4.28 Å", "energy_meV_per_magnetic_atom": 111}, {"order": "spins opposed in all of the Co–Co pairs at 2.54 Å and half at 4.28 Å", "energy_meV_per_magnetic_atom": 178}]}, "structure": {"cell": {"a": 5.175, "b": 6.822, "c": 2.535}, "sites": [["Co", "2a", 0, 0, 0], ["Ni", "4f", 0.25, 0.25, 0.5], ["Zn", "2b", 0.5, 0, 0]], "relaxed_in": "r²SCAN", "starting_structure": "a calculated one from the Alexandria database"}, "ground_state": {"method": "r²SCAN", "program": "dft", "energy_above_hull_meV_per_atom": 69}, "notes_on_the_results": {"notes": ["By their coarse meshes of k-points, the list's energies can be several meV off.", "The polarisation is averaged over about 0.1 eV, and is negative since it favours the minority spin.", "This is the lowest state found from 12 collinear starts. The list's distances and energies, per Co, are from rougher runs with fewer k-points, on the structure relaxed from parallel spins. With the two compared states relaxed and with the full k-points, the best other state of short period (spins opposed in none of the pairs at 2.54 Å and half at 4.28 Å) lies 68 meV per Co higher. An order that turns over less often, as with two layers up and two down, or unevenly, as with one spin in four, lies closer to parallel spins, at +35 meV per Co with the full k-points, but isn't counted as the best other state. The list leaves out further states, from +137 up."]}}